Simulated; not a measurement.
{"formula": "FrCoTiOF5", "space_group": "Imma", "property": "electric field gradients and quadrupole couplings", "method": {"name": "r²SCAN+U (U = 2.3 eV on Co and 1.4 eV on Ti)", "program": "dft", "known_error": "In our tests on 74 crystals, none a known magnet or with a U, 83 quadrupole couplings lay typically 10% from the measured ones, but small ones can be far off, and in four salts with nearly degenerate d orbitals Fe's Mössbauer splittings were mostly 1.6 to 3 times too large."}, "notes": ["The gradients are for atoms at rest. Vzz is the tensor's principal value of largest size. A coupling is the size of eQVzz/h, for the isotope's tabulated quadrupole moment Q (Stone, IAEA, INDC(NDS)-0833, 2021). A site's number counts its element's sites in the structure's order.", "We haven't compared a gradient at Fr with measurement, so the known error doesn't cover it.", "The gradients are those of the magnetic state, whose order, uneven filling of the orbitals or slight distortion can give a site a gradient or an asymmetry that the structure's symmetry forbids. Where it makes a site's atoms differ, the largest is given. An NQR line leaves out the hyperfine field of that order, which would split it.", "The values leave out spin–orbit coupling.", "The remaining notes are on the crystal's structure and ground state.", "Nearly all the compounds of Fr from which the hull is built are copies of like elements' compounds, so a missing competing phase is likelier than usual.", "In our tests on five chlorides and bromides, the gap in r²SCAN with a U was up to 1.5 eV too narrow. We have tested no fluoride, whose gap may be several eV too narrow.", "r²SCAN+U can choose the wrong magnetic order, or give one to a crystal that really has none."], "caution": "The crystal's structure or ground state is in some doubt; see the notes after the results.", "values": {"sites": {"Fr": {"Vzz_1e21_V_per_m2": 4.23, "asymmetry": 0.06}, "Co": {"Vzz_1e21_V_per_m2": 8.9, "asymmetry": 0.71, "Vzz_axis": "at 58° to its shortest bond (to F)", "isotope": "59Co", "quadrupole_coupling_size_MHz": 90.4, "highest_NQR_line_MHz": 18.3}, "Ti": {"Vzz_1e21_V_per_m2": -11.5, "asymmetry": 0.0, "isotope": "49Ti", "quadrupole_coupling_size_MHz": 68.6, "highest_NQR_line_MHz": 14.7}, "O": {"Vzz_1e21_V_per_m2": 0.138, "asymmetry": 0.38, "isotope": "17O", "quadrupole_coupling_size_MHz": 0.086, "highest_NQR_line_MHz": 0.025}, "F1": {"Vzz_1e21_V_per_m2": 7.99, "asymmetry": 0.63}, "F2": {"Vzz_1e21_V_per_m2": 6.95, "asymmetry": 0.31}}}, "structure": {"cell": {"a": 7.257, "b": 7.466, "c": 10.472}, "sites": [["Fr", "4e", 0, 0.25, 0.6155], ["Co", "4a", 0, 0, 0], ["Ti", "4c", 0.25, 0.25, 0.25], ["O", "4e", 0, 0.25, 0.2889], ["F", "4e", 0, 0.25, 0.9291], ["F", "16j", 0.2107, 0.0659, 0.1224]], "relaxed_in": "r²SCAN+U (U = 2.3 eV on Co and 1.4 eV on Ti)", "starting_structure": "a guess, made by putting other elements into another crystal's structure, with its cell estimated from like compounds, by learned potentials and a fit to DFT's volumes"}, "ground_state": {"method": "r²SCAN+U", "program": "dft", "energy_above_hull_meV_per_atom": 17, "magnetic_order": "antiferromagnetic"}, "notes_on_the_results": {"notes": ["By Löwdin's projections, Co's d orbitals hold 7.18 electrons, and dxy + dx²−y² − (dxz + dyz)/2 − dz² is +0.30, with z along the axis of Vzz. These counts move charge from anions to cations, so they compare only between sites with like neighbours, and to about 0.03 electron. A positive imbalance makes Vzz more positive, but uneven p orbitals, which aren't counted, often outweigh it.", "The remaining notes are on the crystal's structure and ground state.", "The electrons with a U may settle in several states, and this is the lowest that a search found in this cell."]}, "run_times": {"this_property": ["r²SCAN+U single point with electric field gradients (36 atoms, 72 k-points, spin-polarised): 49 s on 16 vCPUs (Intel Xeon).", "r²SCAN+U single point (36 atoms, 72 k-points, spin-polarised): 28 s on 16 vCPUs (AMD EPYC).", "Together these used 21 vCPU-minutes."]}}